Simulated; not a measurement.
{"formula": "EuFe2P2", "space_group": "I4/mmm", "property": "electric field gradients and quadrupole couplings", "method": {"name": "r²SCAN", "program": "dft", "known_error": "In our tests on 74 crystals, none a known magnet or with a U, 83 quadrupole couplings lay typically 10% from the measured ones, but small ones can be far off, and in four salts with nearly degenerate d orbitals Fe's Mössbauer splittings were mostly 1.6 to 3 times too large."}, "notes": ["The gradients are for atoms at rest. Vzz is the tensor's principal value of largest size. A coupling is the size of eQVzz/h, for the isotope's tabulated quadrupole moment Q (Stone, IAEA, INDC(NDS)-0833, 2021).", "Spin–orbit coupling is left out, which can move the gradients at and beside Eu. In our tests it moved some heavy elements' by next to nothing, and Bi's in Bi₂Se₃ by over half.", "We haven't compared a gradient at Eu with measurement, so the known error doesn't cover it.", "The gradients are those of the magnetic state, whose order, uneven filling of the orbitals or slight distortion can give a site a gradient or an asymmetry that the structure's symmetry forbids. Where it makes a site's atoms differ, the largest is given. An NQR line leaves out the hyperfine field of that order, which would split it.", "The remaining notes are on the crystal's structure and ground state.", "r²SCAN can make the volume of a compound of divalent Eu 5% too small.", "r²SCAN puts europium's filled 4f states too high, which often closes a gap.", "In square sheets of Fe in tetrahedra, r²SCAN gives moments that are too large, and often a gap. Real crystals with such sheets are mostly metals, with smaller moments or, as in FeSe and LiFeAs, no magnetic order.", "r²SCAN can give a metal moments that are too large, or that the real one lacks, and can choose the wrong order."], "caution": "Some of these results are doubtful; see the notes after them.", "values": {"sites": {"Eu": {"Vzz_1e21_V_per_m2": -4.42, "asymmetry": 0.29, "Vzz_axis": "along c", "isotope": "151Eu", "quadrupole_coupling_size_MHz": 96.4, "highest_NQR_line_MHz": 28.5}, "Fe": {"Vzz_1e21_V_per_m2": 1.96, "asymmetry": 0.2}, "P": {"Vzz_1e21_V_per_m2": 1.31, "asymmetry": 0.95}}}, "structure": {"cell": {"a": 3.811, "c": 11.41}, "sites": [["Eu", "2a", 0, 0, 0], ["Fe", "4d", 0, 0.5, 0.25], ["P", "4e", 0, 0, 0.3576]], "relaxed_in": "r²SCAN", "starting_structure": "a calculated one from the Materials Project"}, "ground_state": {"method": "r²SCAN", "program": "dft", "energy_above_hull_meV_per_atom": 0, "magnetic_order": "antiferromagnetic"}, "notes_on_the_results": {"notes": ["At Fe and P, a coarser mesh of k-points may change the gradient by up to a quarter, or by 0.04 × 10²¹ V/m² where it is small.", "Where the asymmetry is near 1, Vzz's sign and axis say little.", "The remaining notes are on the crystal's structure and ground state.", "In its magnetic order, a distortion strains the crystal by up to 1.2%, which is averaged out in the structure that is given."]}, "run_times": {"this_property": ["r²SCAN single point with electric field gradients, 2 runs (10 atoms, spin-polarised): 55 s (1,080 k-points) and 1.9 min (2,496 k-points) on 16 vCPUs (AMD EPYC)."]}}